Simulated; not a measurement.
{"fragment": "Si3H8", "formula": "Si3H8", "covered_by": "Cl*, 12 in the cell, or 7.9 a nm²", "face": "TaSi₂(10-12)", "about": "Part of a network of reactions for the thermal atomic layer deposition of TaSi2 on itself. The slab was cut from the crystal at rev-vdW-DF2's lattice (a = 4.800, c = 6.586 Å), and is 7.6 Å thick, with its lowest 52% of atoms held and Si outermost. In rev-vdW-DF2 it had the lowest surface energy of 24 endings of 6 low-index faces that aren't polar, each in its smallest cell, at chemical potentials midway between those of the film's equilibria with its two neighbouring solids. In rev-vdW-DF2's tests of this slab with Cl, CO and an adatom, a finer k-mesh than the energies' moved an energy of adsorption by up to 0.009 eV (0.6%), a wider cell (where the site was the same) by 0.01 eV (0.7%), and more held layers by 0.06 eV (3.8%), where the percentages are of those energies' mean size.", "method": "Plane-wave PAW DFT in our DFT code. rev-vdW-DF2 made the structures and vibrations, from starts that learned potentials proposed, and r²SCAN+rVV10, optB88-vdW and RPBE are single points on those structures. optB88-vdW is close kin to rev-vdW-DF2, so their agreement shows little. RPBE has no dispersion, so it binds large fragments too weakly, to the slab and to each other. A star marks what is adsorbed. Energies are electronic, with no zero-point energy unless they say so. PET-MAD ran with D3 dispersion. The slab is Ta27Si60, with its lowest 45 atoms held, in a cell of 1.53 nm² by 27.5 Å, with a dipole correction. Its k-mesh is 2×2 shifted for structures and 3×3 shifted for energies, which are extrapolated from a Gaussian smearing of 0.2 eV. Each energy had a search for lower electronic states. rev-vdW-DF2's also tested for a magnet, and the other methods have spin only where it found one. In a bond or a structure the slab's atoms are marked (s) and the layer's (l), and z is from the slab's highest atom under the layer alone. Atoms count as bonded within 1.22 times the sum of their covalent radii plus 0.1 Å, and hollows of different stacking aren't told apart. Wavenumbers are with the slab held still, so by the reduced mass the stretch of a bond to one of its atoms is too low, by up to about half where that atom is much the lighter. The layer is held still too, so the stretch of a heavy atom's bond to one of its light atoms can be several times too low. The layer's copies are spectators, and whatever the equation names is added to them. Every structure has that same count, which stay whole on the slab but are arranged anew, and its energy is taken against the layer alone, as its own search arranged it, which needn't be the lowest way. What is added can squeeze the spectators into the rest of a small cell, which can cost more than on a wide face at this coverage. Only a metal atom that is added, bare or in a complex, may bond to spectators, and not if one of its ligands is their like. Any other bond to one counts as another species, and so as another step. Whether such a layer would form, or last at a process's temperature, isn't tested here.", "the_layer_alone_in_rev-vdW-DF2": {"copies_by_their_bonds": {"Cl to 1 Si and 1 Ta": 6, "Cl to 1 Si": 5, "Cl to 2 Ta": 1}, "it_rebuilds_the_face": "It moves atoms of the slab by up to about 1.3 Å."}, "known_errors": ["Against 9 binding energies of H, O and small molecules on Ru, Rh and Ir, derived from measurements, the mean absolute error was 0.33 eV (29% of the mean size) in rev-vdW-DF2, 0.49 (43%) in r²SCAN+rVV10, 0.33 (29%) in optB88-vdW and 0.29 (25%) in RPBE. In rev-vdW-DF2, all of them were too strong. RPBE's error is mostly that of NH₃ and two alkanes, which it binds too weakly or not at all. In rev-vdW-DF2, 7 differences between them of over 0.2 eV (0.61 on average) were 25% off, and 100% had the right sign. So rev-vdW-DF2 missed our pass mark (0.2 eV and 25%, with differences under 50% off and 85% right in sign). Trends between faces are barely tested. No measured case had a halogen, a precursor or a large ligand, or was on Mo or a compound.", "That check is of clean faces. Among spectators only two values were checked, water's binding among O on Ru and CO's barrier to burning among O on Rh (with 0.44 of a layer, against the measured 0.5), and the mean absolute error was 0.18 eV (20% of the mean size) in rev-vdW-DF2, 0.33 (37%) in r²SCAN+rVV10, 0.18 (21%) in optB88-vdW and 0.27 (30%) in RPBE. These are too few for a pass.", "A lower arrangement may exist. A fragment that is no step's reactant has seldom had such a start.", "Of 161 random states and tops on covered faces, a search twice as long from another seed found one lower by over 0.1 eV for 29 (18%), by 1.12 eV at most, and only a higher one for 25. It found one for 1 of the 2 that had none.", "In 14 random cases with no spin in the narrower cells, VASP's r²SCAN+rVV10 gave the saddles' heights over their two ends within 0.008 eV of this program's on average (1.0% of their mean size), and 0.04 eV at worst."], "search": "The learned potential PET-MAD relaxed 112 starts, and then 144 changes to the lowest. The starts brought the free molecule down onto the layer or into a hole in it, or took its poses from the clean face, so a lower form may lie behind a barrier. One more had DFT's state on the clean face, held while the spectators settled. Some were set aside, as it broke up (20 starts); one of the slab's atoms left its site (14 starts); it bonded to a spectator (7 starts). Another learned potential relaxed the lowest again. DFT relaxed 6 of the proposed structures.", "reaction": "Si3H8(g) → Si3H8*", "its_energy_eV": {"covered": {"rev-vdW-DF2": -0.41, "r²SCAN+rVV10": -0.4, "optB88-vdW": -0.56, "RPBE": 0.23, "range": "0.79 eV, 198% of their mean size (0.16 eV without RPBE)", "signs": "differ, but only by RPBE's"}, "clean": {"rev-vdW-DF2": -1.15, "r²SCAN+rVV10": -1.23, "optB88-vdW": -1.01, "RPBE": -0.08}}, "rise_from_the_clean_face_eV": {"rev-vdW-DF2": 0.74, "r²SCAN+rVV10": 0.83, "optB88-vdW": 0.45, "RPBE": 0.32, "range": "0.51 eV, 87% of their mean size (0.38 eV without RPBE)", "signs": "agree"}, "in_rev-vdW-DF2": {"bonded": "it lies clear of the slab", "bonded_on_the_clean_face": "Si to 1 Si and 2 Ta; H to 1 Ta (×2)", "bonds_to_the_slab_Å": "none, and the nearest contact is 3.63 Å", "own_bonds_Å": {"Si1–H2": 1.49, "Si1–H3": 1.49, "Si1–H4": 1.49, "Si1–Si5": 2.35, "Si5–H6": 1.5, "Si5–H7": 1.5, "Si5–Si8": 2.35, "Si8–H9": 1.5, "Si8–H10": 1.49, "Si8–H11": 1.5}, "bader_charge_e": 0.02, "bader_charges_e": {"Si1": 1.95, "Si5": 1.28, "Si8": 1.92}, "work_function_eV": {"the_layer_alone": 5.41, "with_it": 5.38}, "wavenumbers_cm-1": "27 35 37 49 69 78 99 107 126 326 374 408 417 447 544 573 681 684 841 858 897 912 913 918 922 2125 2133 2141 2146 2155 2156 2159 2163", "to_the_nearest_spectators_Å": ["H9–Cl(l) 3.00", "H3–Cl(l) 3.19", "H3–Cl(l) 3.43"], "structure_Å": "Si1 0.00 0.00 4.61; H2 -1.48 0.02 4.80; H3 0.33 0.72 3.35; H4 0.63 0.73 5.75; Si5 0.83 -2.20 4.57; H6 0.45 -2.88 5.85; H7 0.24 -2.98 3.44; Si8 3.18 -2.18 4.40; H9 3.60 -1.43 3.18; H10 3.77 -1.51 5.60; H11 3.73 -3.57 4.31; Cl(l) 5.70 -0.49 1.27; Cl(l) -0.14 1.70 0.35; Cl(l) 3.05 1.78 1.55"}, "notes": ["Si3H8* is bound differently on the clean face (Si to 1 Si and 2 Ta; H to 1 Ta (×2)), so the two faces' values are of unlike states."], "doubts": ["Some of these results are doubtful; see the notes after them."], "notes_on_the_results": {"doubts": ["Si3H8*, with the layer, moves an atom of the slab by about 1.27 Å, so it doesn't simply lie on the face as that was cut.", "In rev-vdW-DF2 1 of 6 starts of Si3H8* didn't stay as they were. The lowest of those moved an atom of the surface by 2.0 Å, 0.05 eV above the given state.", "On PET-MAD 30 of 112 starts of Si3H8* broke up, so it may split where it reaches the slab, as most of those starts put it in a ready hole in the layer. Its state is only the lowest that stayed whole.", "In rev-vdW-DF2 3 of 4 starts of Si3H8* on the clean face didn't stay as they were. The lowest of those became SiH3SiH2* + SiH2* + H*, 0.81 eV below the given state, which may be short-lived.", "On PET-MAD 12 of 48 starts of Si3H8* on the clean face broke up, so it may split as it lands. Its state is only the lowest that stayed whole."]}, "run_times": ["a search for a fragment's layers with the learned potential PET-MAD (108 atoms): 3,490 s on 16 vCPUs (AMD EPYC).", "anneals by molecular dynamics, and relaxations with a learned potential, and not DFT (99 atoms): 97 s on one shared H100.", "relaxations with a learned potential, and not DFT, 2 runs (99 to 110 atoms): 1 to 2 s each on one shared H100.", "rev-vdW-DF2 relaxation of a slab in our DFT code, 11 runs (99 to 110 atoms): 101 to 328 s each on 16 vCPUs (AMD EPYC, Intel Xeon).", "rev-vdW-DF2 single point on a slab in our DFT code, with a search for lower electronic states, 7 runs (99 to 110 atoms): 55 to 958 s each on 16 vCPUs (AMD EPYC, Intel Xeon).", "a search for a fragment's poses with the learned potential PET-MAD (98 atoms): 548 s on 16 vCPUs (AMD EPYC).", "a search for a fragment's poses among spectators with the learned potential PET-MAD (110 atoms): 1,832 s on 16 vCPUs (AMD EPYC).", "a search for spectators' places around a held fragment with the learned potential PET-MAD (110 atoms): 228 s on 16 vCPUs (Intel Xeon).", "r²SCAN+rVV10 single point on a slab in our DFT code, with a search for lower electronic states, 4 runs (99 to 110 atoms): 215 to 391 s each on 16 vCPUs (AMD EPYC, Intel Xeon).", "optB88-vdW single point on a slab in our DFT code, with a search for lower electronic states, 4 runs (99 to 110 atoms): 92 to 103 s each on 16 vCPUs (AMD EPYC, Intel Xeon).", "RPBE single point on a slab in our DFT code, with a search for lower electronic states, 4 runs (99 to 110 atoms): 72 to 239 s each on 16 vCPUs (Intel Xeon).", "rev-vdW-DF2 force constants of an adsorbate by finite differences in our DFT code, 2 runs (110 atoms): 771 to 828 s each on 16 vCPUs (AMD EPYC, Intel Xeon).", "rev-vdW-DF2 relaxation with a molecule's height held in our DFT code, with the learned potential PET-MAD choosing the steps, 2 runs (110 atoms): 124 to 812 s each on 16 vCPUs (Intel Xeon)."]}